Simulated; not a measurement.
{"series": "The residual resistivity of NiSi (MnP type) with B on sites of Si", "what_changes": "their number", "about": "These values are gathered from the members' own records, and the series may have further members that aren't given here. A pair of members is compared in the methods that have both. The methods disagree on it if two put it in opposite orders, each by more than any stated margin, and it's otherwise too close to tell if one is within that margin. Signs are counted likewise. A percentage is null where the mean size is within the margin. Agreement between methods doesn't show that they're right.", "quantities": [{"quantity": "the residual resistivity, in µΩ·cm", "methods_and_checks": ["The Kubo–Greenwood formula on plane-wave DFT in VASP, with our own extrapolation from an added scattering rate η to none, in three random supercells of about 200 sites, with their atoms at rest after relaxations by a learned potential and then PBEsol. The cells' scatter leaves a value unsure by several per cent or more, in all the methods alike, so close members' order is unsure. We didn't calculate whether a crystal would hold so much disorder. We compared about 680 of our results with about 3 defects for each 100 sites, in PBEsol, with the dilute limit by another method and program, which they needn't match exactly. In hosts with ample carriers, about 530 defects with no spin gave a median of 0.99 times that limit, with four fifths between 0.78 and 1.22 times, and all between 0.3 and 2.5. Another 70 weak scatterers, whose limit is under 5 µΩ·cm, gave 0.8 to 2.3 times, and 34 that were run with spin 0.2 to 1.9. In semimetals and other hosts with few carriers, 46 gave 0.1 to 3.3 times. That leaves out the cases that we call unresolved and ten whose guests lay in another place, and no larger amount was compared. The functionals share these errors, so their spread is no bound on them. This method narrowly passed its lab check on crystals. r²SCAN (or PBEsol, for three with moments) was off by a factor of 1.32 on average, where our limit for passing is 1.35, against the measured residual resistivities of 21 crystals with 2 to 26% of vacancies or solutes. It gave 0.6 to 1.3 times the measured value, but 3.5 times for one nitride whose perfect crystal is unstable. It put in the right order all ten pairs that differ only in amount, and whose measured values differ by over 20%. None had interstitials or exchanged atoms, and none was of NiAl, TiN, Ru, Mo, Rh or Ir."], "members": [{"member": "3.1 for each 100 of all its sites, which is 6% of its Si sites", "note": "In r²SCAN, PBEsol and LDA a higher range of η moves the value by over 20%.", "r²SCAN": 10.8, "PBEsol": 10.6, "LDA": 10.4}, {"member": "6.2 for each 100 of all its sites, which is 12% of its Si sites", "note": "In r²SCAN, PBEsol and LDA a higher range of η moves the value by over 20%. A cell changed its shape by 4%, which a film's surroundings might not allow.", "r²SCAN": 20.0, "PBEsol": 19.3, "LDA": 18.9}, {"member": "12.0 for each 100 of all its sites, which is 24% of its Si sites", "note": "In PBEsol and LDA a higher range of η moves the value by over 20%. A cell changed its shape by 6%, which a film's surroundings might not allow.", "r²SCAN": 27.5, "PBEsol": 26.3, "LDA": 25.8}], "agreement": {"margin": 2.0, "all methods": {"on_each_member's_sign": {"agree": 3, "disagree": 0}, "on_each_pair's_order": {"agree": 3, "disagree": 0}}, "PBEsol against r²SCAN": {"on_each_member's_sign": {"agree": 3, "disagree": 0}, "on_each_pair's_order": {"agree": 3, "disagree": 0}, "mean_difference": -0.7, "mean_absolute_difference_as_percent_of_the_mean_size": 3.6, "mean_absolute_difference_in_changes_between_members_as_percent_of_their_mean_size": 6.0}, "LDA against r²SCAN": {"on_each_member's_sign": {"agree": 3, "disagree": 0}, "on_each_pair's_order": {"agree": 3, "disagree": 0}, "mean_difference": -1.07, "mean_absolute_difference_as_percent_of_the_mean_size": 5.5, "mean_absolute_difference_in_changes_between_members_as_percent_of_their_mean_size": 7.8}}}]}